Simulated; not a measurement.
{"formula": "TlAgBeBr4", "space_group": "P2_1/m", "property": "Bader charges", "method": {"name": "r²SCAN+rVV10, with Bader's analysis of the density", "program": "our DFT code", "known_error": "In our tests on over 100 crystals, our DFT code's and VASP's mean charges of an element differed by 0.01 e in the median, and by about 0.3 e at most, in perchlorates, where our DFT code's match a calculation with all the electrons."}, "notes": ["Sites are numbered by element in the order of the structure's list, and are given only where an element's atoms differ by 0.05 e or more.", "A Bader charge is not an oxidation state: in a salt it's usually smaller, and in an alloy it also counts how the atoms share the space.", "Our own script averages the atoms' charges, and gives any maximum of the density on a bond between two like atoms of a non-metal or metalloid to those atoms.", "The values leave out spin–orbit coupling.", "The remaining notes are on the crystal's structure and ground state.", "r²SCAN+rVV10 puts Cu's and Ag's filled d levels too high, so such a compound's gap is typically 1 to 2 eV too narrow, and can close.", "With spin–orbit coupling a gap in r²SCAN+rVV10 is usually too narrow, so it needn't be nearer the real one than the gap without."], "values": {"mean_charges_e": {"Tl": 0.73, "Ag": 0.54, "Be": 1.69, "Br": -0.74}, "charges_of_unlike_sites_e": {"Br1": -0.73, "Br2": -0.79, "Br3": -0.72}, "mean_basin_volumes_Å3": {"Tl": 31.4, "Ag": 20.5, "Be": 2.1, "Br": 33.7}}, "structure": {"cell": {"a": 6.37, "b": 7.126, "c": 8.75, "beta": 108}, "sites": [["Tl", "2e", 0.2471, 0.25, 0.069], ["Ag", "2e", 0.2131, 0.25, 0.5448], ["Be", "2e", 0.8008, 0.25, 0.6887], ["Br", "2e", 0.5713, 0.25, 0.4468], ["Br", "2e", 0.6364, 0.25, 0.8729], ["Br", "4f", 0.0238, 0.0059, 0.7237]], "relaxed_in": "r²SCAN+rVV10", "starting_structure": "a calculated one from the Alexandria database"}, "ground_state": {"method": "r²SCAN+rVV10", "program": "our DFT code", "energy_above_hull_meV_per_atom": 20, "magnetic_order": "none"}, "run_times": {"this_property": ["Our DFT code, r²SCAN+rVV10 single point with Bader charges (14 atoms, 120 k-points): 9 s on 16 vCPUs (AMD EPYC)."]}}